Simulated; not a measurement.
{"formula": "La2SF4", "space_group": "P4_2/mnm", "property": "effective masses", "method": {"name": "r²SCAN without spin–orbit coupling or phonons, as the bare bands' conductivity masses, averaged over each edge's carriers at 300 K", "program": "The DFT code and BoltzTraP2 26.3.1", "known_error": "We have no test on bands as narrow as its holes', whose masses depend strongly on the functional, and whose real carriers often hop as small polarons, while in our tests the electrons' masses of 12 semiconductors were 8% off HSE06's."}, "notes": ["A carrier's mass is the harmonic mean over directions.", "The distance to the next band is the least at one k-point, among the states within 0.1 eV of the edge.", "The remaining notes are on the crystal's structure and ground state.", "The gap of a halide in r²SCAN is typically 25 to 35% too narrow, by our tests."], "caution": "The crystal's structure or ground state is in some doubt; see the notes after the results.", "values": {"electron_mass_mₑ": 2.8, "electron_masses_by_direction_mₑ": {"in the ab plane": 6.2, "along c": 1.4}, "electron_density_of_states_mass_mₑ": 2.9, "effective_density_of_conduction_states_at_300_K_per_cm3": 1.2e+20, "conduction_bottom_at": "Γ", "distance_to_the_next_conduction_band_eV": 0.02, "hole_mass_mₑ": 3.7, "hole_masses_by_direction_mₑ": {"in the ab plane": 9.9, "along c": 1.7}, "hole_density_of_states_mass_mₑ": 4.5, "effective_density_of_valence_states_at_300_K_per_cm3": 2.4e+20, "valence_top_at": "Γ", "distance_to_the_next_valence_band_eV": 0.0}, "structure": {"cell": {"a": 7.479, "c": 3.999}, "sites": [["La", "4f", 0.2804, 0.2804, 0], ["S", "2a", 0, 0, 0], ["F", "8i", 0.1671, 0.5894, 0]], "relaxed_in": "r²SCAN", "starting_structure": "a calculated one from the Alexandria database"}, "ground_state": {"method": "r²SCAN", "program": "dft", "energy_above_hull_meV_per_atom": 6, "magnetic_order": "none"}, "notes_on_the_results": {"notes": ["The remaining notes are on the crystal's structure and ground state.", "Another structure of this formula, one from OQMD in space group R-3m, lies 6 meV per atom below the crystal."]}, "run_times": {"this_property": ["r²SCAN single point with band energies, 2 runs (14 atoms, 54 k-points): 16 s (bands at 36 k-points) and 19 s (bands at 57 k-points) on 4 vCPUs (AMD EPYC).", "r²SCAN single point with band energies, 4 runs (14 atoms, 54 k-points): from 11 s (bands at 177 k-points) to 14 s (bands at 320 k-points) on 16 vCPUs (AMD EPYC), summing to 49 s.", "BoltzTraP2, band interpolation and Boltzmann transport (14 atoms, 10 bands, 495 irreducible k-points): 16 s on 4 vCPUs (AMD EPYC).", "Together these used 16 vCPU-minutes."]}}